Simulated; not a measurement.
{"formula": "BaSn4(PO4)6", "space_group": "R-3", "property": "band gap under pressure", "method": {"name": "r²SCAN, from cells of slightly less and more volume with the shape and atoms relaxed, at 0 K", "program": "dft", "known_error": "In our tests of r²SCAN on nine mostly stiff crystals without moments, the gap's dE/d ln V was on average 1.0 eV from the measured one and its dE/dP 7 meV per GPa, though a soft crystal's error per GPa can be many times that."}, "notes": ["The slopes leave out spin–orbit coupling, which can change them.", "The remaining notes are on the crystal's structure and ground state.", "The gap in r²SCAN is typically 20 to 30% too narrow, by our tests."], "caution": "Some of these results are doubtful; see the notes after them.", "values": {"gap_slope_with_pressure_meV_per_GPa": null, "gap_slope_with_log_volume_eV": null, "least_direct_gap_slope_with_log_volume_eV": null, "hydrostatic_bulk_modulus_GPa": 64.4}, "structure": {"cell": {"a": 8.311, "c": 23.826}, "sites": [["Ba", "3a", 0, 0, 0], ["Sn", "6c", 0, 0, 0.1493], ["Sn", "6c", 0, 0, 0.3469], ["P", "18f", 0.002, 0.2904, 0.2506], ["O", "18f", 0.0224, 0.2112, 0.1953], ["O", "18f", 0.035, 0.8319, 0.0925], ["O", "18f", 0.0827, 0.859, 0.397], ["O", "18f", 0.0913, 0.8575, 0.7026]], "relaxed_in": "r²SCAN", "starting_structure": "a guess, made by putting other elements into another crystal's structure, and relaxing or resizing it with learned potentials"}, "ground_state": {"method": "r²SCAN", "program": "dft", "energy_above_hull_meV_per_atom": 0, "band_gap_eV": 4.55, "band_gap_with_spin_orbit_eV": 4.55, "magnetic_order": "none"}, "notes_on_the_results": {"notes": ["With 2% less and more volume (steps of 0.02 in ln V), and the shape and atoms relaxed, the pressure changes by +1.31 and −1.26 GPa, which is a bulk modulus of 64.4 GPa. Each 1% of volume changes a by 0.46% and c by 0.08%.", "The r²SCAN gap changes by +108 meV when squeezed and by −127 meV when stretched. Those make no single slope. The squeezed side alone gives a dE/d ln V of −5.40 eV and the stretched side −6.35, and neither counts as a result.", "The least direct gap changes by +110 meV when squeezed and by −127 meV when stretched. Those make no single slope. The squeezed side alone gives a dE/d ln V of −5.52 eV and the stretched side −6.35, and neither counts as a result."]}, "run_times": {"this_property": ["r²SCAN relaxation in a fixed cell, 5 runs (35 atoms, 98 k-points): from 14 s (2 steps) to 38 s (5 steps) on 16 vCPUs (AMD EPYC), summing to 2.1 min.", "r²SCAN single point with band energies, 3 runs (35 atoms, 25 k-points, bands at 31 k-points): 12 to 16 s each on 16 vCPUs (AMD EPYC), summing to 42 s.", "Together these used 45 vCPU-minutes."]}}